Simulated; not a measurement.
{"formula": "AlVO4", "space_group": "C2/m", "property": "electronic permittivity and Born charges", "method": {"name": "HSE06 perturbation theory, with the ions held, on the structure from r²SCAN", "program": "dft", "known_error": "In our tests of HSE06 on 19 crystals without moments, the electronic permittivity was typically 2% from the measured one, and at worst 35% too low."}, "notes": ["The indices and the reflectance, at normal incidence, hold well below the gap and above the vibrations, and the polarisability is by Clausius and Mossotti's relation. A single permittivity is a mean over directions, and the single index and the reflectance follow from the mean electronic permittivity. The principal indices are listed lowest first, and the birefringence is their spread.", "Tensors have x along a and y in the plane of a and b, and a Born tensor is that of the atom at its site's listed position, with a row for each direction of the field. An element's sites are numbered in the structure's order.", "The structure's stability wasn't tested in HSE06.", "The remaining notes are on the crystal's structure and ground state.", "In our tests on thirteen oxides of pentavalent V, the gap in r²SCAN was from 13% narrower than the measured one to 30% wider, and more often wider."], "caution": "The crystal's structure or ground state is in some doubt; see the notes after the results.", "structure": {"cell": {"a": 11.665, "b": 3.601, "c": 6.372, "beta": 107.87}, "sites": [["Al", "4i", 0.2053, 0, 0.3179], ["V", "4i", 0.1012, 0, 0.7386], ["O", "4i", 0.0515, 0, 0.3465], ["O", "4i", 0.1405, 0, 0.0088], ["O", "4i", 0.2616, 0, 0.6476], ["O", "4i", 0.3667, 0, 0.3027]], "relaxed_in": "r²SCAN", "starting_structure": "a calculated one from the Alexandria database"}, "values": {"electronic_permittivity": 4.34, "refractive_index": 2.08, "principal_refractive_indices": [1.952, 2.103, 2.186], "birefringence": 0.234, "reflectance_below_the_gap": 0.123, "electronic_polarisability_Å3_per_formula_unit": 8.01, "electronic_permittivity_tensor": [[4.17, 0, 0.3], [0, 4.78, 0], [0.3, 0, 4.06]], "born_charges_e": [{"site": "Al", "mean": 3.62, "tensor": [[4.02, 0, -0.3], [0, 2.86, 0], [0.21, 0, 3.98]]}, {"site": "V", "mean": 5.26, "tensor": [[4.27, 0, 1.15], [0, 6.97, 0], [0.72, 0, 4.54]]}, {"site": "O1", "mean": -2.09, "tensor": [[-3.5, 0, -0.9], [0, -0.96, 0], [-0.84, 0, -1.82]]}, {"site": "O2", "mean": -1.8, "tensor": [[-0.76, 0, -0.37], [0, -0.97, 0], [-0.11, 0, -3.69]]}, {"site": "O3", "mean": -2.35, "tensor": [[-2.64, 0, 0.39], [0, -2.37, 0], [0.06, 0, -2.04]]}, {"site": "O4", "mean": -2.63, "tensor": [[-1.39, 0, 0.02], [0, -5.53, 0], [-0.03, 0, -0.97]]}]}, "ground_state": {"method": "r²SCAN", "program": "dft", "energy_above_hull_meV_per_atom": 11, "magnetic_order": "none"}, "notes_on_the_results": {"notes": ["The remaining notes are on the crystal's structure and ground state.", "The crystal lies 11 meV per atom above another structure of this formula, one from the Materials Project in space group P-1."]}, "run_times": {"this_property": ["HSE06 single point (12 atoms, 36 k-points): 8 s on 16 vCPUs (AMD EPYC).", "HSE06 DFPT permittivity and Born charges with their ground state (12 atoms, 36 k-points, 48-point k-mesh for the field's response in a reduced basis, 240-point k-mesh for the sum of the electric susceptibility, 32-point k-mesh for the exact exchange in that response): 21 min on 32 vCPUs (AMD EPYC).", "Together these used 11 vCPU-hours."]}}